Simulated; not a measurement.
{"formula": "Li2Rh2P", "space_group": "P4/mbm", "property": "orbital make-up of the electronic states", "method": {"name": "r²SCAN, with Löwdin's projections of the states", "program": "our DFT code", "known_error": "In our tests on 61 crystals, our DFT code and VASP agreed within 0.05 eV on a centre and 1 point on a share nine times in ten, but another choice of orbitals often changes a share by 10 to 60% of itself, and typically moves a centre by 0.1 eV, or by 0.3 for an early metal's d and 0.7 for a metal's p."}, "notes": ["Our DFT code projects the states on free atoms' orbitals, made orthogonal by Löwdin's method, and our own script averages over energy, so counts and shares are approximate.", "A shell's centre is the mean energy of the middle 80% of its filled states, over all its element's atoms, and its marks are the means around their 10% and 90% points. Its count includes its share of the bonds, so a formally empty shell has one too.", "Energies are from the Fermi level, and states are counted down to −12 eV, or −17 for P 3p. A shell may have gaps between its marks, so its centre is a mean and needn't be a level. Weight in a distant band can pull a mark far out, and the centre too.", "Densities of states are of both spins, and are converged to about 5%, except beside narrow peaks and in dips. Those at the Fermi level are averaged over about 0.1 eV, so beside a steep edge they take in its tail.", "The rest of the states lies in shells that aren't named, such as most elements' outer s, or in no orbital, as between the atoms. Most metals' empty p shells aren't projected on, so their neighbours' counts and shares take in part of that weight."], "structure": {"cell": {"a": 5.848, "c": 4.28}, "sites": [["Li", "4g", 0.1623, 0.6623, 0], ["Rh", "4h", 0.344, 0.844, 0.5], ["P", "2b", 0, 0, 0.5]], "relaxed_in": "r²SCAN", "starting_structure": "a calculated one from the Alexandria database"}, "values": {"filled_shells": {"Rh 4d": {"electrons_per_atom": 8.4, "centre_eV": -2.94, "lower_mark_eV": -5.3, "upper_mark_eV": -1.3}, "P 3p": {"electrons_per_atom": 3.5, "centre_eV": -5.13, "lower_mark_eV": -6.8, "upper_mark_eV": -2.1}}, "states_at_the_fermi_level_per_eV_per_atom": 0.27, "mean_states_per_eV_per_atom_in_ranges_from_the_fermi_level": {"−1.5 to 0 eV": 0.43, "−0.3 to 0 eV": 0.23, "0 to 0.3 eV": 0.33, "0 to 1.5 eV": 0.38}, "shares_at_the_fermi_level_percent": {"Rh 4d": 60, "P 3p": 22, "the rest": 19}, "states_at_the_fermi_level_per_eV_per_atom_of_its_element": {"Rh 4d": 0.4, "P 3p": 0.29}}, "ground_state": {"method": "r²SCAN", "program": "our DFT code", "energy_above_hull_meV_per_atom": 0, "magnetic_order": "none"}, "notes_on_the_results": {"notes": ["Within 1.5 eV of the Fermi level the density of states, per eV and atom and averaged over about 0.1 eV, is highest (1.31) at −1.30 eV. Within 1.5 eV of the Fermi level it is lowest (0.17) at −0.95 eV."]}, "run_times": {"this_property": ["Our DFT code, r²SCAN single point with density of states (10 atoms, 288 k-points, 1,815-point k-mesh for the density of states): 18 s on 16 vCPUs (Intel Xeon)."]}}